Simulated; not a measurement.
{"formula": "RuSi", "space_group": "P2_13", "property": "Pockels effect", "method": {"name": "r²SCAN perturbation theory for χ⁽²⁾, the Raman tensors, the Born charges and the vibrations at Γ, in a clamped cell at 0 K and at low optical frequency", "program": "The DFT code, with our own scripts for combining those by Veithen, Gonze and Ghosez's formula", "known_error": "The error of these figures isn't known, since our tests against measurement counted no such run."}, "notes": ["A direction in square brackets is a lattice vector's.", "The remaining notes are on the crystal's structure and ground state.", "In an intermetallic compound, boride, carbide or silicide of a transition metal, the gap in r²SCAN can be too wide as well as too narrow."], "caution": "Some of these results are doubtful; see the notes after them.", "structure": {"cell": {"a": 4.705}, "sites": [["Ru", "4a", 0.1205, 0.1205, 0.1205], ["Si", "4a", 0.4123, 0.4123, 0.4123]], "relaxed_in": "r²SCAN", "starting_structure": "a calculated one from the Materials Project"}, "values": {"largest_r_pm_per_V": null, "largest_n3r_pm_per_V": null, "largest_n3r_over_the_permittivity_along_the_field_pm_per_V": null}, "ground_state": {"method": "r²SCAN", "program": "dft", "energy_above_hull_meV_per_atom": 0, "magnetic_order": "none"}, "notes_on_the_results": {"notes": ["This run failed a check, so its figures are only in these notes, as calculated, and aren't given as values. In r²SCAN the gap is only 0.30 eV, which is too small for us to rely on a response of third order. In r²SCAN the least direct gap is only 0.40 eV, which is too small for us to rely on a response of third order.", "The electrons' response keeps r²SCAN's own gap, which is about 0.3 eV on its k-mesh, though a mesh can miss the band edges. The cell is clamped, as above its acoustic resonances, so the part that a piezoelectric strain adds is left out.", "r in pm/V, with its electrons' and its ions' parts in brackets, and x, y and z along a, b and c: r₄₁ = −10.5 (−10.7, +0.15), and symmetry gives the rest.", "The largest coefficient for any polarisation of the light and direction of the field is 12.1 pm/V, for light polarised along [111] and a field along [111]. The clamped permittivity along that field is 49.8.", "Of that coefficient, taken as positive, the electrons give +12.3 pm/V and the ions −0.17. The ions' largest parts come from the vibrations at 202 cm⁻¹ (+0.45 pm/V, with its kinetic energy 76% on Ru and 24% on Si), 318 cm⁻¹ (−0.38 pm/V, with 76% on Si and 24% on Ru) and 306 cm⁻¹ (−0.24 pm/V, with 67% on Si and 33% on Ru).", "The electrons' refractive index n at low frequency is 5.876. A field E changes the refractive index n by −n³rE/2.", "The product n³r reaches 2464 pm/V, for about the same light and field as r.", "The ratio of n³r to the clamped permittivity along the field reaches 49.5 pm/V, for about the same light and field as r.", "The k-points, the basis and the real-space grids leave an error of up to about 13% of the largest entry of χ⁽²⁾ or of the Raman tensors. That is the program's own bound, whose part from the k-points was 2 to 25 times the true error in our tests."]}, "run_times": {"this_property": ["r²SCAN DFPT Raman tensors and χ⁽²⁾ with their ground state, 2 runs (8 atoms): 1.9 min (5×5×5 k-mesh, 8×8×8 k-mesh for the field's response in a reduced basis) and 2.8 min (7×7×7 k-mesh, 10×10×10 k-mesh for the field's response in a reduced basis) on 16 vCPUs (AMD EPYC).", "r²SCAN DFPT Γ-point phonons, permittivity and Born charges with their ground state (8 atoms, 432 k-points, 432-point k-mesh for the field's response in a reduced basis): 4.0 min on 16 vCPUs (Intel Xeon).", "Together these used 2.3 vCPU-hours."]}}